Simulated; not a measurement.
{"reaction": "Rh(MeCp)(CO)2 + H2 → RhH(CO)2 + MeCpH", "what": "Exchange of MeCp in dicarbonyl(methylcyclopentadienyl)rhodium with H2, in the gas", "ligands": {"MeCp": "methylcyclopentadienyl", "CO": "carbonyl"}, "about": "Each species is calculated as one uncharged molecule in vacuum, in its lowest form found, whatever its form in a real solid, liquid or vapour. Molecules are chosen to fill series, and some have never been made.", "series": ["Exchange of MeCp in M(MeCp)(CO)2 with H2, in the gas", "Exchange of X in Rh(CO)2X with H2, in the gas"], "method": {"program": "The DFT code, in Gaussian basis sets, with all electrons and scalar relativity (X2C).", "structures": "Shapes, conformers and spins were searched with the learned potential OrbMol-v2. The lowest few of each spin were then relaxed in PBE0-D3(BJ), which also gave the harmonic vibrations. That used x2c-TZVPPall on C and H, and the energies' basis on other atoms.", "energies": "Single points on those structures, each with a search for lower electronic states, in x2c-TZVPPall (quadruple zeta from K on) with added diffuse functions, and with no counterpoise correction. Open shells are unrestricted, and so is a singlet where that lowers it. Each species has the spin that is lowest in ωB97M-V, which is the main method. ωB97M(2) is a double hybrid. Its second-order term can fail badly for a partly filled d shell, above all in the first row.", "CCSD(T)": "On restricted Hartree–Fock orbitals, in x2c-TZVPPall, plus MP2's change on going to x2c-QZVPPall with added diffuse functions. Hf to Hg instead have cc-pwCVTZ-PP and cc-pwCVQZ-PP, with core potentials. The valence is correlated, with any shells just under it, and the rest is frozen. It isn't extrapolated to a complete basis.", "thermal_terms": "An ideal gas at 1 bar, of rigid rotors with PBE0-D3(BJ)'s unscaled harmonic vibrations. The entropy of modes under about 100 cm⁻¹ is damped by Grimme's formula. Only one conformer counts, so entropies and free energies of floppy molecules are rough. All the methods share these terms, and the spin–orbit shift.", "charges_and_bond_orders": "Intrinsic charges and spin populations come from the DFT code's own form of intrinsic atomic orbitals, and bond orders are Wiberg–Mayer indices in similar orbitals.", "spin_orbit_coupling": "Its shift is that of self-consistent two-component PBE0, in a triple-zeta basis with spin–orbit core potentials on heavy atoms. A light degenerate radical has its first-order lowering instead, and a free F, Cl or Br atom has its hydride's shift plus that lowering (an atom's from the DFT code's built-in PBE atom)."}, "check_against_measurements": "This reaction counts as unchecked, as the check had too few cases like it. On 30 measured exchange enthalpies (nearly all the mean, per ligand, of replacing all of a centre's halides, methyls or hydrides with HF or water), ωB97M-V is off by a mean of 5 kJ/mol (11%), and passes the marks that were set beforehand.", "check_of_the_search": "Of 139 random reactions that were searched again, with 2.5 times the effort and other random starts, 0 of 263 species and 2 of 32 saddles came out over 4 kJ/mol lower. The largest fall in a barrier was 41 kJ/mol (13%). The reaction enthalpies moved by a mean of 0.1 kJ/mol (0.04%). That leaves out 1 whose repeat hadn't ended.", "products_less_reactants": {"enthalpy_at_298_K_kJ_per_mol": {"ωB97M-V": 169.6, "PBE0-D3(BJ)": 172.2, "r²SCAN-D4": 184.1, "ωB97M(2)": 207.9, "CCSD(T)": 189.9}, "agreement": "The 5 values agree on its sign. They span 38 kJ/mol, or 23% of ωB97M-V's.", "its_parts_kJ_per_mol": {"ωB97M-V electronic energy": 161.7, "spin–orbit shift": 0.0, "PBE0-D3(BJ) zero-point energy": 12.4, "heating to 298 K": -4.4}, "PBE0-D3(BJ)_entropy_at_298_K_J_per_mol_K": 77, "ωB97M-V_Gibbs_energy_at_1_bar_kJ_per_mol": {"298 K": 147, "500 K": 131, "700 K": 116}, "D3(BJ)_dispersion's_part_of_PBE0's_value_kJ_per_mol": 14.2}, "barrier": {"path": "One step, in the reactant's spin, in which one molecule of the co-reactant binds to the centre, and passes a hydrogen to the leaving ligand's donor atom. No other mechanism was searched, and one may be faster. Oxidative addition followed by reductive elimination, a common path on a centre with d electrons to spare, wasn't searched.", "search": "It's the lowest found in 16 tries with the learned potential OrbMol-v2, refined in PBE0-D3(BJ). Only the potential's own saddle, which lies close by, was followed downhill to both sides.", "check_against_measurements": "This kind of step is unchecked, as the check had no such case. A check on 9 measured activation energies (of β-hydride elimination from alkyls of B, Al and Ga, and of the decay of SiH4, Si2H6 and GeH4) missed its marks, as only 5 gave a saddle in PBE0. With ωB97M-V added for such saddles, 9 of the same cases give one, and ωB97M-V is off by a mean of 10 kJ/mol (6.3%), and most on Si2H6, whose saddle lies under its products. Its changes between like molecules are 83% off, and too few are clear for a verdict.", "notes": ["In enthalpy the saddle lies below the separate products, so parting those takes more than this barrier."], "from_the_separate_reactants_to_the_saddle_without_tunnelling": {"enthalpy_at_298_K_kJ_per_mol": {"ωB97M-V": 153.5, "PBE0-D3(BJ)": 133.4, "r²SCAN-D4": 132.7, "ωB97M(2)": 166.0, "CCSD(T)": 161.0}, "agreement": "The 5 values agree on its sign. They span 33 kJ/mol, or 22% of ωB97M-V's.", "its_parts_kJ_per_mol": {"ωB97M-V electronic energy": 155.1, "spin–orbit shift": 0.0, "PBE0-D3(BJ) zero-point energy": 4.5, "heating to 298 K": -6.1}, "PBE0-D3(BJ)_entropy_at_298_K_J_per_mol_K": -108, "ωB97M-V_Gibbs_energy_at_1_bar_kJ_per_mol": {"298 K": 186, "500 K": 210, "700 K": 235}, "D3(BJ)_dispersion's_part_of_PBE0's_value_kJ_per_mol": -4.1}, "saddle_in_PBE0-D3(BJ)": {"imaginary_wavenumber_cm⁻¹": 1107, "breaking": [{"bond": "H–H", "length_Å": 1.081, "order": 0.36}, {"bond": "Rh–C", "length_Å": 2.85, "order": 0.06}], "forming": [{"bond": "C–H", "length_Å": 1.444, "order": 0.39}, {"bond": "Rh–H", "length_Å": 1.681, "order": 0.34}], "moving_hydrogen's_intrinsic_charge_e": 0.14, "centre's_intrinsic_charge_e": 0.36, "atoms_Å": "Rh 0.000 0.000 0.000; C 1.373 -1.947 1.565; C 2.441 -1.292 2.227; C 3.876 -1.670 2.120; C 1.940 -0.110 2.761; C 0.552 -0.040 2.554; C 0.137 -1.194 1.860; H 1.387 -2.970 1.212; H 4.012 -2.752 2.143; H 4.311 -1.305 1.183; H 4.454 -1.235 2.936; H 2.537 0.658 3.234; H -0.104 0.727 2.941; H -0.835 -1.662 1.937; C 0.091 0.886 -1.626; O 0.167 1.405 -2.635; C -1.872 0.159 0.074; O -3.003 0.273 0.102; H 1.664 -0.186 -0.142; H 1.551 -1.115 0.397"}}, "rates": {"method": "Transition-state theory for this one path, with no tunnelling or recrossing, for a free precursor molecule in 100 Pa of the co-reactant. It's capped where the step or its reverse would outrun the collisions of hard spheres 5 Å across. Oxidative addition followed by reductive elimination, a common path on a centre with d electrons to spare, wasn't searched. It's the forward rate alone, in the high-pressure limit, so a small molecule at a reactor's pressure can be far slower, and a surface far faster. The rates aren't checked against measurements, and an error of 10 kJ/mol changes one 8-fold at 300 °C. The methods share their entropies, whose error can be tenfold too, and isn't in the spread.", "200 °C": {"log10_of_the_rate_per_s": {"ωB97M-V": -12.8, "PBE0-D3(BJ)": -10.6, "r²SCAN-D4": -10.5, "ωB97M(2)": -14.2, "CCSD(T)": -13.6}, "spread_across_methods_in_powers_of_ten": 3.7, "in_ωB97M-V": {"set_by": "the saddle", "ΔH_kJ_per_mol": 151, "log10_of_the_prefactor_of_exp(−ΔH/RT)_per_s": 3.9}}, "300 °C": {"log10_of_the_rate_per_s": {"ωB97M-V": -9.9, "PBE0-D3(BJ)": -8.1, "r²SCAN-D4": -8.0, "ωB97M(2)": -11.0, "CCSD(T)": -10.6}, "spread_across_methods_in_powers_of_ten": 3.0, "in_ωB97M-V": {"set_by": "the saddle", "ΔH_kJ_per_mol": 150, "log10_of_the_prefactor_of_exp(−ΔH/RT)_per_s": 3.8}}, "400 °C": {"log10_of_the_rate_per_s": {"ωB97M-V": -7.8, "PBE0-D3(BJ)": -6.3, "r²SCAN-D4": -6.2, "ωB97M(2)": -8.8, "CCSD(T)": -8.4}, "spread_across_methods_in_powers_of_ten": 2.6, "in_ωB97M-V": {"set_by": "the saddle", "ΔH_kJ_per_mol": 150, "log10_of_the_prefactor_of_exp(−ΔH/RT)_per_s": 3.8}}}, "species": [{"species": "Rh(MeCp)(CO)2", "name": "dicarbonyl(methylcyclopentadienyl)rhodium", "formula": "C8H7O2Rh", "spin": "singlet", "spins_tried": ["singlet", "triplet"], "starts_relaxed": {"by the learned potential": 30, "by DFT, until clearly higher": 5}, "in_PBE0-D3(BJ)": {"bonds_to_the_centre": [{"ligand": "MeCp", "count": 1, "binds": "by 5 of its 5 possible donor atoms", "distances_Å": {"Rh–C": [2.242, 2.243, 2.269, 2.285, 2.286]}, "sum_of_those_bonds'_orders": 0.95, "ligand's_intrinsic_charge_e": -0.35}, {"ligand": "CO", "count": 2, "distances_Å": {"Rh–C": 1.846}, "bond_order": 1.02, "relaxed_force_constant_N_per_m": 337, "ligand's_intrinsic_charge_e": -0.1}], "angles_degrees": {"C–Rh–C": [89], "C–Rh–MeCp": [135, 136]}, "centre's_charge_e": {"intrinsic": 0.54, "Bader": 0.47}, "dipole_moment_D": 3.1, "highest_filled_level_eV": -5.96, "orbital_gap_eV": 4.92, "zero_point_energy_kJ_per_mol": 338.6, "entropy_at_298_K_J_per_mol_K": 437, "strongest_harmonic_infrared_bands_[cm⁻¹,km/mol]": [[524, 51], [601, 30], [818, 62], [2080, 883], [2140, 909]], "atoms_Å": "Rh 0.000 0.000 0.000; C 0.845 -1.912 0.927; C 1.708 -0.801 1.214; C 3.152 -0.708 0.858; C 0.993 0.101 2.056; C -0.323 -0.389 2.185; C -0.407 -1.650 1.503; H 1.114 -2.776 0.340; H 3.759 -1.205 1.619; H 3.357 -1.192 -0.097; H 3.479 0.329 0.793; H 1.381 1.016 2.473; H -1.123 0.077 2.739; H -1.281 -2.279 1.446; C 0.832 0.594 -1.537; O 1.355 0.961 -2.484; C -1.594 0.679 -0.645; O -2.576 1.102 -1.046"}}, {"species": "H2", "name": "hydrogen", "formula": "H2", "smiles": "[H][H]", "spin": "singlet"}, {"species": "RhH(CO)2", "name": "dicarbonylhydridorhodium", "formula": "C2HO2Rh", "spin": "singlet", "spins_tried": ["singlet", "triplet"], "starts_relaxed": {"by the learned potential": 22, "by DFT, until clearly higher": 11}, "in_PBE0-D3(BJ)": {"bonds_to_the_centre": [{"ligand": "H", "count": 1, "distances_Å": {"Rh–H": 1.515}, "bond_order": 0.87, "relaxed_force_constant_N_per_m": 295, "ligand's_intrinsic_charge_e": -0.01}, {"ligand": "CO", "count": 2, "distances_Å": {"Rh–C": 1.893}, "bond_order": 0.87, "relaxed_force_constant_N_per_m": 237, "ligand's_intrinsic_charge_e": -0.06}], "angles_degrees": {"C–Rh–C": [154], "C–Rh–H": [82]}, "centre's_charge_e": {"intrinsic": 0.12, "Bader": 0.26}, "dipole_moment_D": 1.54, "highest_filled_level_eV": -6.61, "orbital_gap_eV": 3.95, "zero_point_energy_kJ_per_mol": 60.6, "entropy_at_298_K_J_per_mol_K": 331, "strongest_harmonic_infrared_bands_[cm⁻¹,km/mol]": [[164, 12], [416, 108], [2105, 1925], [2185, 63], [2248, 22]], "atoms_Å": "Rh 0.000 0.000 0.000; H 1.392 -0.580 -0.145; C 0.860 1.545 -0.677; O 1.507 2.430 -0.972; C -0.192 -1.450 1.201; O -0.146 -2.276 1.980"}}, {"species": "MeCpH", "name": "1-methylcyclopentadiene", "formula": "C6H8", "smiles": "CC1=CC=CC1", "spin": "singlet"}], "run_times": ["search over shapes, conformers and spins, with the learned potential OrbMol-v2, 4 runs (2 to 18 atoms): 10 to 111 s each on 4 vCPUs (AMD EPYC).", "PBE0-D3(BJ) relaxations and vibrations, in the DFT code (18 atoms): 820 s on 8 vCPUs (AMD EPYC).", "single points in four functionals, with PBE0's charges and bond orders, in the DFT code, 2 runs (18 to 20 atoms): 153 to 168 s each on 8 vCPUs (AMD EPYC).", "PBE0-D3(BJ) relaxations and vibrations, in the DFT code, 3 runs (2 to 14 atoms): 3 to 1,286 s each on 4 vCPUs (AMD EPYC).", "single points in four functionals, with PBE0's charges and bond orders, in the DFT code, 3 runs (2 to 14 atoms): 10 to 144 s each on 4 vCPUs (AMD EPYC).", "PBE0 single points without and with spin–orbit coupling, in the DFT code, 2 runs (18 to 20 atoms): 15 to 17 s each on 8 vCPUs (AMD EPYC).", "CCSD(T) in a triple-zeta basis, and MP2 in a quadruple-zeta one, in the DFT code (18 atoms): 488 s on 32 vCPUs (AMD EPYC).", "PBE0 single points without and with spin–orbit coupling, in the DFT code, 3 runs (2 to 14 atoms): 3 to 10 s each on 4 vCPUs (AMD EPYC).", "CCSD(T) in a triple-zeta basis, and MP2 in a quadruple-zeta one, in the DFT code (2 atoms): 3 s on 4 vCPUs (AMD EPYC).", "CCSD(T) in a triple-zeta basis, and MP2 in a quadruple-zeta one, in the DFT code (6 atoms): 28 s on 8 vCPUs (AMD EPYC).", "CCSD(T) in a triple-zeta basis, and MP2 in a quadruple-zeta one, in the DFT code (14 atoms): 27 s on 16 vCPUs (AMD EPYC).", "search for the saddle point, with the learned potential OrbMol-v2 (20 atoms): 432 s on 4 vCPUs (AMD EPYC).", "PBE0-D3(BJ) saddle search and vibrations, in the DFT code (20 atoms): 214 s on 8 vCPUs (AMD EPYC).", "CCSD(T) in a triple-zeta basis, and MP2 in a quadruple-zeta one, in the DFT code (20 atoms): 26 s on one H100."]}